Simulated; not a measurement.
{"formula": "Y2Sc3S4", "space_group": "P-3m1", "property": "Bader charges", "method": {"name": "r²SCAN, with Bader's analysis of the density", "program": "our DFT code", "known_error": "In our tests on over 100 crystals, our DFT code's and VASP's mean charges of an element differed by 0.01 e in the median, and by about 0.3 e at most, in perchlorates, where our DFT code's match a calculation with all the electrons."}, "notes": ["Sites are numbered by element in the order of the structure's list, and are given only where an element's atoms differ by 0.05 e or more.", "A Bader charge is not an oxidation state: in a salt it's usually smaller, and in an alloy it also counts how the atoms share the space.", "Our own script averages the atoms' charges, and gives any maximum of the density on a bond between two like atoms of a non-metal or metalloid to those atoms.", "Electrons between the atoms, as in an electride, count as an atom's unless the density has a maximum there."], "values": {"mean_charges_e": {"Y": 1.72, "Sc": 1.11, "S": -1.69}, "charges_of_unlike_sites_e": {"Sc1": 1.64, "Sc2": 0.84, "S1": -1.73, "S2": -1.65}, "mean_basin_volumes_Å3": {"Y": 14.8, "Sc": 17.0, "S": 25.7}}, "structure": {"cell": {"a": 3.736, "c": 15.184}, "sites": [["Y", "2d", "1/3", "2/3", 0.2099], ["Sc", "1a", 0, 0, 0], ["Sc", "2d", "1/3", "2/3", 0.5853], ["S", "2c", 0, 0, 0.3193], ["S", "2d", "1/3", "2/3", 0.9023]], "relaxed_in": "r²SCAN", "starting_structure": "a calculated one from the Alexandria database"}, "ground_state": {"method": "r²SCAN", "program": "our DFT code", "energy_above_hull_meV_per_atom": 33, "magnetic_order": "none"}, "run_times": {"this_property": ["Our DFT code, r²SCAN single point with Bader charges (9 atoms, 676 k-points): 22 s on 4 vCPUs (AMD EPYC)."]}}